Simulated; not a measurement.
{"formula": "EuBi2", "space_group": "Cmcm", "property": "plasma frequency and Fermi velocity", "method": {"name": "r²SCAN+rVV10", "program": "The DFT code and BoltzTraP2 26.3.1", "known_error": "In our tests on 28 metals, its plasma frequencies missed the measured ones by 13% in the median and were mostly too high, most of all in the magnets Fe and FeSn, at 1.7 and 2.6 times the measured."}, "notes": ["BoltzTraP2 interpolated the bands from 8580 irreducible k-points. The sums over the Fermi surface are at 300 K, without spin–orbit coupling. The plasma frequency is Drude's, unscreened. All electrons are taken to have one mean free path λ, which isn't calculated. Correlations that make electrons heavier are left out.", "These are the figures of the magnetic order that is given, and can change much with that order.", "The remaining notes are on the crystal's structure and ground state.", "r²SCAN can make the volume of a compound of divalent Eu 5% too small."], "caution": "Some of these results are doubtful; see the notes after them.", "values": {"plasma_frequency_eV": 4.17, "rms_fermi_velocity_1e5_m_per_s": 6.82, "resistivity_times_mean_free_path_1e-16_ohm_m2": 22.2, "lowest_plasma_frequency_eV": 1.36, "highest_plasma_frequency_eV": 5.18, "resistivity_times_mean_free_path_along_best_axis_1e-16_ohm_m2": 13.7, "resistivity_times_mean_free_path_along_worst_axis_1e-16_ohm_m2": 115}, "structure": {"cell": {"a": 4.764, "b": 17.229, "c": 4.556}, "sites": [["Eu", "4c", 0, 0.1009, 0.25], ["Bi", "4c", 0, 0.436, 0.25], ["Bi", "4c", 0, 0.7459, 0.25]], "relaxed_in": "r²SCAN+rVV10", "starting_structure": "a calculated one from the Materials Project"}, "ground_state": {"method": "r²SCAN+rVV10", "program": "dft", "energy_above_hull_meV_per_atom": 0, "magnetic_order": "antiferromagnetic"}, "notes_on_the_results": {"notes": ["The plasma frequency is 5.18 eV along c, 4.86 along a and 1.36 along b, with a root mean square of 4.17. On their own k-mesh, these sums have 0.45 states per eV and atom at the Fermi level.", "The resistivity times λ is 13.7 × 10⁻¹⁶ Ω m² along c, 18.7 along a and 115 along b, with a harmonic mean of 22.2.", "r²SCAN+rVV10 puts europium's filled 4f states too high, so the real crystal may be a semiconductor, with no Fermi surface.", "The remaining notes are on the crystal's structure and ground state.", "r²SCAN puts europium's filled 4f states too high, which often closes a gap. In that functional the crystal's electrons nearly fill whole bands, so the real one may well be a semiconductor.", "r²SCAN+rVV10 can choose the wrong magnetic order in a metal."]}, "run_times": {"this_property": ["r²SCAN+rVV10 single point with band energies, 31 runs (12 atoms, 288 k-points, spin-polarised): from 45 s (bands at 63 k-points) to 2.5 min (bands at 572 k-points) on 16 vCPUs (AMD EPYC), summing to 48 min.", "BoltzTraP2, band interpolation and Boltzmann transport, 5 runs (12 atoms): from 20 s (34 bands, 63 irreducible k-points) to 1.8 min (36 bands, 3,140 irreducible k-points) on 4 vCPUs (AMD EPYC), summing to 3.7 min.", "BoltzTraP2, band interpolation and Boltzmann transport (12 atoms, 36 bands, 8,580 irreducible k-points): 5.6 min on 32 vCPUs (AMD EPYC).", "Together these used 16 vCPU-hours."]}}